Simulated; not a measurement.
{"formula": "PdGa6", "space_group": "Cmcm", "property": "plasma frequency and Fermi velocity", "method": {"name": "r²SCAN", "program": "The DFT code and BoltzTraP2 26.3.1", "known_error": "In our tests on 28 metals, its plasma frequencies missed the measured ones by 13% in the median and were mostly too high, most of all in the magnets Fe and FeSn, at 1.7 and 2.6 times the measured."}, "notes": ["BoltzTraP2 interpolated the bands from 2574 irreducible k-points. The sums over the Fermi surface are at 300 K, without spin–orbit coupling. The plasma frequency is Drude's, unscreened. All electrons are taken to have one mean free path λ, which isn't calculated. Correlations that make electrons heavier are left out."], "structure": {"cell": {"a": 6.9, "b": 8.66, "c": 8.226}, "sites": [["Pd", "4c", 0, 0.1065, 0.25], ["Ga", "8e", 0.2003, 0, 0], ["Ga", "8f", 0, 0.3101, 0.0171], ["Ga", "8g", 0.1995, 0.7975, 0.25]], "relaxed_in": "r²SCAN", "starting_structure": "a calculated one from the Alexandria database"}, "values": {"plasma_frequency_eV": 5.86, "rms_fermi_velocity_1e5_m_per_s": 8.93, "resistivity_times_mean_free_path_1e-16_ohm_m2": 13.5, "lowest_plasma_frequency_eV": 4.87, "highest_plasma_frequency_eV": 6.66, "resistivity_times_mean_free_path_along_best_axis_1e-16_ohm_m2": 11.2, "resistivity_times_mean_free_path_along_worst_axis_1e-16_ohm_m2": 18.0}, "ground_state": {"method": "r²SCAN", "program": "dft", "energy_above_hull_meV_per_atom": 64, "magnetic_order": "none"}, "notes_on_the_results": {"notes": ["The plasma frequency is 6.66 eV along a, 5.91 along b and 4.87 along c, with a root mean square of 5.86. On their own k-mesh, these sums have 0.29 states per eV and atom at the Fermi level.", "The resistivity times λ is 11.2 × 10⁻¹⁶ Ω m² along a, 12.9 along b and 18.0 along c, with a harmonic mean of 13.5."]}, "run_times": {"this_property": ["r²SCAN single point with band energies, 10 runs (14 atoms, 192 k-points): from 10 s (bands at 64 k-points) to 50 s (bands at 1,287 k-points) on 16 vCPUs, summing to 4.6 min.", "BoltzTraP2, band interpolation and Boltzmann transport, 5 runs (14 atoms, 9 bands): from 9 s (64 irreducible k-points) to 44 s (2,574 irreducible k-points) on 4 vCPUs (Intel Xeon), summing to 93 s.", "Together these used 80 vCPU-minutes."]}}